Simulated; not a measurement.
{"formula": "C10H6Cl6N2Zn", "space_group": "P-4b2", "property": "Bader charges", "method": {"name": "r²SCAN+rVV10, with Bader's analysis of the density", "program": "our DFT code", "known_error": "In our tests on over 100 crystals, our DFT code's and VASP's mean charges of an element differed by 0.01 e in the median, and by about 0.3 e at most, in perchlorates, where our DFT code's match a calculation with all the electrons."}, "notes": ["Sites are numbered by element in the order of the structure's list, and are given only where an element's atoms differ by 0.05 e or more.", "A Bader charge is not an oxidation state: in a salt it's usually smaller, and in an alloy it also counts how the atoms share the space.", "Our own script averages the atoms' charges, and gives any maximum of the density on a bond between two like atoms of a non-metal or metalloid to those atoms.", "The remaining notes are on the crystal's structure and ground state.", "The gap in r²SCAN+rVV10 is typically 20 to 30% too narrow, by our tests."], "values": {"mean_charges_e": {"Zn": 1.25, "C": 0.27, "N": -1.32, "H": 0.14, "Cl": -0.37}, "charges_of_unlike_sites_e": {"C1": 0.05, "C2": 0.59, "C3": 0.07, "Cl1": -0.69, "Cl2": -0.21}, "mean_basin_volumes_Å3": {"Zn": 10.0, "C": 9.4, "N": 12.5, "H": 5.3, "Cl": 28.9}}, "structure": {"cell": {"a": 13.631, "c": 3.608}, "sites": [["Zn", "2c", 0, 0.5, 0], ["C", "4g", 0.2429, 0.7429, 0], ["C", "8i", 0.0908, 0.2957, 0.1033], ["C", "8i", 0.1618, 0.2228, 0.1107], ["N", "4g", 0.3873, 0.8873, 0], ["H", "4g", 0.1868, 0.6868, 0], ["H", "8i", 0.0159, 0.2812, 0.1857], ["Cl", "4h", 0.0876, 0.5876, 0.5], ["Cl", "8i", 0.1067, 0.8694, 0.7393]], "relaxed_in": "r²SCAN+rVV10", "starting_structure": "a measured one from the Crystallography Open Database"}, "ground_state": {"method": "r²SCAN+rVV10", "program": "our DFT code", "energy_above_hull_meV_per_atom": 228, "magnetic_order": "none"}, "run_times": {"this_property": ["Our DFT code, r²SCAN+rVV10 single point with Bader charges (50 atoms, 56 k-points): 33 s on 16 vCPUs (AMD EPYC)."]}}